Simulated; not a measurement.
{"formula": "Mn2CoSi", "space_group": "I4/mmm", "property": "magnetic moments under pressure", "method": {"name": "r²SCAN, from cells of slightly less and more volume with the shape and atoms relaxed, at 0 K", "program": "dft", "known_error": "In our tests of r²SCAN on three strongly magnetic metals, the net moment's fall with pressure was within 12% of the measured one in two of them, but three times too small in YFe₂, and in 29 crystals whose d ln m/d ln V was 1 or more, another meta-GGA found no magnetic order in half, and typically differed by a factor of two in the rest."}, "notes": ["r²SCAN can give V, Cr or Mn moments that are too large, or that the real metal lacks, and may then make it far too soft. In one test, on ten metals in which a third or more of the atoms were of those elements and had at least 1 μB, three bulk moduli were 24 to 43% below the measured ones, and the rest within 18%.", "The remaining notes are on the crystal's structure and ground state.", "r²SCAN puts the magnetic metals Cr, Fe and Co too low in energy beside many of their compounds, so one that has been made can seem unstable, most of all where that element is among its competing phases.", "r²SCAN can give a metal moments that are too large, or that the real one lacks, and can choose the wrong order.", "r²SCAN's large moments on Mn made several metals' volumes over 5% too large in our tests."], "values": {"log_moment_slope_with_log_volume": 1.49, "hydrostatic_bulk_modulus_GPa": 162}, "structure": {"cell": {"a": 3.95, "c": 11.72}, "sites": [["Mn", "4c", 0, 0.5, 0], ["Mn", "4e", 0, 0, 0.1283], ["Co", "4d", 0, 0.5, 0.25], ["Si", "4e", 0, 0, 0.3657]], "relaxed_in": "r²SCAN", "starting_structure": "a calculated one from the Alexandria database"}, "ground_state": {"method": "r²SCAN", "program": "dft", "energy_above_hull_meV_per_atom": 52, "magnetic_order": "ferrimagnetic"}, "notes_on_the_results": {"notes": ["With 2% less and more volume (steps of 0.02 in ln V), and the shape and atoms relaxed, in the same magnetic order, the pressure changes by +3.40 and −3.07 GPa, which is a bulk modulus of 162 GPa. Each 1% of volume changes a by 0.26% and c by 0.47%.", "The integral of the spin density's size, which is 1.72 μB per atom, changes by −2.99% when squeezed and by +2.96% when stretched, so d ln m/d ln V is 1.49. The net moment doesn't change."]}, "run_times": {"this_property": ["r²SCAN relaxation in a fixed cell, 5 runs (8 atoms, 972 k-points, spin-polarised): from 11 s (1 step) to 22 s (4 steps) on 16 vCPUs (AMD EPYC), summing to 84 s."]}}